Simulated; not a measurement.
{"formula": "W7MoSe16", "space_group": "P-6m2", "property": "Seebeck coefficient against doping and temperature", "of": {"carriers": "holes"}, "method": {"name": "Boltzmann equation at a constant relaxation time, on r²SCAN's bands with spin–orbit coupling and without rVV10", "program": "The DFT code and BoltzTraP2 26.3.1", "known_error": "In our only tests with gaps over 1 eV in r²SCAN, on three oxides and TiCoSb, whose gaps reach 2.2 eV, it fell short of all 14 measured coefficients, typically by a third. Our checks add no k-points between the lines that a note describes, so a value can occasionally be off by several times what they show, above all where many bands cross near an edge, as in a supercell."}, "notes": ["Each mass is that of one parabolic band with as many holes and the same conductivity or Seebeck coefficient. Those are of the holes alone, and count the undoped crystal's own among them.", "The values without an axis are for grains of all orientations side by side.", "While one sign of carrier conducts, the coefficient depends on how the relaxation time changes with energy, and not on its length. The second set of values has scattering in proportion to the density of states, which in doped crystals missed measurements by more, nearly always falling short, and sometimes had the wrong sign.", "Doping only moves the Fermi level in the static crystal's bands, which is crude at 10²¹ per cm³. Phonon drag and polarons are left out, and whether the crystal can be so doped or so heated isn't calculated."], "caution": "Some of these results are doubtful; see the notes after them.", "values": {"net_doping_per_cm3": [1e+18, 1e+19, 1e+20, 1e+21], "seebeck_coefficient_microvolt_per_K": {"300 K": [481, 287, 130, 41], "600 K": [597, 400, 216, 73], "900 K": [557, 459, 268, 99]}, "seebeck_coefficient_with_scattering_by_density_of_states_microvolt_per_K": {"300 K": [422, 229, 69, 23], "600 K": [517, 320, 142, 38], "900 K": [536, 381, 194, 53]}, "seebeck_coefficient_by_axis_microvolt_per_K": {"a": {"300 K": [485, 292, 138, 41], "600 K": [607, 410, 226, 73], "900 K": [577, 467, 275, 98]}, "c": {"300 K": [471, 276, 109, 45], "600 K": [562, 365, 178, 79], "900 K": [472, 425, 237, 110]}}, "conductivity_over_relaxation_time_1e18_per_ohm_m_s": {"300 K": [0.034, 0.34, 3.5, 31], "600 K": [0.034, 0.34, 3.4, 30], "900 K": [0.037, 0.33, 3.2, 28]}, "conductivity_over_relaxation_time_by_axis_1e18_per_ohm_m_s": {"a": {"300 K": [0.038, 0.38, 3.9, 42], "600 K": [0.04, 0.4, 4.1, 40], "900 K": [0.044, 0.4, 4.0, 36]}, "c": {"300 K": [0.028, 0.27, 2.5, 10], "600 K": [0.023, 0.23, 2.1, 11], "900 K": [0.022, 0.18, 1.7, 12]}}, "undoped_seebeck_coefficient_microvolt_per_K": {"600 K": -95, "900 K": -63}, "undoped_seebeck_coefficient_with_scattering_by_density_of_states_microvolt_per_K": {"600 K": 358, "900 K": 247}, "undoped_seebeck_coefficient_by_axis_microvolt_per_K": {"a": {"600 K": 10, "900 K": 1}, "c": {"600 K": -343, "900 K": -252}}, "undoped_conductivity_over_relaxation_time_1e18_per_ohm_m_s": {"600 K": 0.0003, "900 K": 0.017}, "undoped_conductivity_over_relaxation_time_by_axis_1e18_per_ohm_m_s": {"a": {"600 K": 0.00032, "900 K": 0.019}, "c": {"600 K": 0.00027, "900 K": 0.013}}, "undoped_carriers_of_each_sign_per_cm3": {"600 K": 4200000000000000.0, "900 K": 2.6e+17}, "fermi_level_below_the_valence_band_top_eV": {"300 K": [-0.08, -0.01, 0.08, 0.3], "600 K": [-0.21, -0.09, 0.05, 0.29], "900 K": [-0.38, -0.2, -0.01, 0.27]}, "conductivity_mass_in_electron_masses": {"300 K": [0.82, 0.82, 0.82, 0.9], "600 K": [0.83, 0.83, 0.83, 0.93], "900 K": [0.87, 0.87, 0.88, 1.0]}, "seebeck_mass_in_electron_masses": {"300 K": [0.91, 0.92, 1.1, 1.4], "600 K": [1.1, 1.1, 1.2, 1.3], "900 K": [1.2, 1.2, 1.2, 1.2]}, "highest_power_factor_over_relaxation_time_1e10_W_per_m_K2_s": {"300 K": 7.0, "600 K": 20, "900 K": 33}, "doping_at_that_power_factor_per_cm3": {"300 K": 3e+20, "600 K": 4e+20, "900 K": 5e+20}, "seebeck_coefficient_at_that_power_factor_microvolt_per_K": {"300 K": 88, "600 K": 127, "900 K": 152}, "with_a_coefficient_of_at_least_100_microvolt_per_K": {"highest_power_factor_over_relaxation_time_1e10_W_per_m_K2_s": {"300 K": 6.8}, "doping_at_that_power_factor_per_cm3": {"300 K": 2e+20}, "seebeck_coefficient_at_that_power_factor_microvolt_per_K": {"300 K": 101}}, "gap_of_these_bands_eV": 1.04}, "structure": {"cell": {"a": 6.602, "c": 13.143}, "sites": [["W", "1a", 0, 0, 0], ["W", "3j", 0.5, 0.5, 0], ["W", "3k", 0.8327, 0.1673, 0.5], ["Mo", "1d", "1/3", "2/3", 0.5], ["Se", "2g", 0, 0, 0.3737], ["Se", "2h", "1/3", "2/3", 0.1267], ["Se", "6n", 0.5001, 0.4999, 0.3734], ["Se", "6n", 0.8333, 0.1667, 0.1267]], "relaxed_in": "r²SCAN+rVV10", "starting_structure": "an ordered model of a disordered alloy, made by putting other elements into a structure from the Materials Project or the Crystallography Open Database and relaxing it with the learned potential PET-OMat"}, "ground_state": {"method": "r²SCAN+rVV10", "program": "dft", "energy_above_hull_meV_per_atom": 0, "magnetic_order": "none"}, "notes_on_the_results": {"notes": ["The undoped crystal's own electrons and holes change the coefficient by 10 μV/K or more up to 10¹⁸ per cm³ at 900 K, and the second set's often at heavier doping and lower temperature too. Those values hang on the gap, and on giving electrons and holes the same relaxation time. r²SCAN usually makes a gap too narrow. HSE06 gives these bands a gap of 1.40 eV.", "The bands have a gap of 1.04 eV, against a gap of 1.11 eV without spin–orbit coupling.", "The sums count the calculated bands' states within 1.2 eV of the band edges, with BoltzTraP2's limit on the Fermi function's argument (fd._FD_XMAX) set to 60. For the second set, our script finds the mean squared velocity at each energy in bins of 0.005 meV, on up to eight randomly shifted k-meshes.", "BoltzTraP2 interpolated the bands from 161 k-points that symmetry leaves distinct, and misses further points near the edges by about 2 meV. The crystal's lattice planes lie up to 13.1 Å apart, so each k-point near a band edge was put on a line of 12 across the zone, at right angles to those planes. As a check, the sums were repeated with lines of half as many, and with a Fourier series that is smoother from one line to the next, each time with other random shifts. That changes the given tables of Seebeck coefficients and conductivities by 2% or less, with a coefficient's size taken as at least 86 μV/K and at most 500.", "The undoped values hang on the gap, and the coefficient above all on the assumption that electrons and holes have the same relaxation time. At 600 and 900 K the two sets disagree even in its sign, so the bands alone don't settle it. At 600 K they hold only for a perfect crystal, since a real one's defects can outnumber so few carriers. At 300 K so few carriers cross the gap that they aren't given.", "The highest power factor is sought among the dopings of 10¹⁷ to 10²¹ per cm³ that give the coefficient the carriers' own sign, and leave the Fermi level within 0.5 eV of the gap. At 300 K its coefficient is under 100 μV/K in size, so the carriers' own conduction of heat would leave a poor thermoelectric.", "The remaining notes are on the crystal's structure and ground state.", "At its size, the gap in r²SCAN+rVV10 is typically 20 to 40% too narrow, by our tests, and can be under half the real one."]}, "run_times": {"this_property": ["r²SCAN single point, 2 runs (24 atoms): 18 s (32 k-points) and 41 s (108 k-points) on 4 vCPUs (AMD EPYC 9R45).", "r²SCAN single point with band energies (24 atoms, 32 k-points, bands at 40 k-points): 27 s on 16 vCPUs (AMD EPYC).", "r²SCAN single point with band energies, 2 runs (24 atoms, 32 k-points): 33 s (bands at 8 k-points) and 34 s (bands at 13 k-points) on 4 vCPUs (AMD EPYC).", "r²SCAN+SOC single point with band energies, 4 runs (24 atoms, 32 k-points): from 64 s (bands at 14 k-points) to 3.9 min (bands at 107 k-points) on 16 vCPUs, summing to 8.7 min.", "BoltzTraP2, band interpolation and Boltzmann transport, 3 runs (24 atoms, 44 bands): from 36 s (161 irreducible k-points) to 46 s (116 irreducible k-points) on 4 vCPUs (AMD EPYC), summing to 2.0 min.", "Together these used 2.7 vCPU-hours."]}}